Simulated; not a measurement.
{"formula": "BaFe3(CO3)4", "space_group": "R3", "property": "orbital make-up of the electronic states", "method": {"name": "r²SCAN+U (U = 2.5 eV on Fe), with Löwdin's projections of the states", "program": "our DFT code", "known_error": "In our tests on eleven compounds of Cr to Ni, VASP's U, which acts on other orbitals than our DFT code's, gave the d states 1 to 9 points more of the valence edge, in one made the lowest empty state another band's, and moved the d states' centre up by up to 0.4 eV and the anion's p down by up to 0.6 in the five where those were compared, while another choice of orbitals often changes a share by 10 to 60% of itself."}, "notes": ["Our DFT code projects the states on free atoms' orbitals, made orthogonal by Löwdin's method, and our own script averages over energy, so counts and shares are approximate.", "A shell's centre is the mean energy of the middle 80% of its filled states, over all its element's atoms, and its marks are the means around their 10% and 90% points. Its count includes its share of the bonds, so a formally empty shell has one too.", "What a shell has below the lowest energy that is counted, as in the 2s bands of N, O and F, is left out, so its count can be short.", "Energies are from the valence-band top, and states are counted down to −12 eV, or −17 for Ba 5p. A shell may have gaps between its marks, so its centre is a mean and needn't be a level. Weight in a distant band can pull a mark far out, and the centre too.", "The U lowers the filled states of the shell that it acts on and raises the empty ones, so these figures depend on its size.", "The shares of the highest filled and the lowest empty state are means over any states that are degenerate with them. Those within 0.3 eV can differ, since a flatter band nearby can outweigh that state.", "The rest of the states lies in shells that aren't named, such as most elements' outer s, or in no orbital, as between the atoms. Most metals' empty p shells aren't projected on, so their neighbours' counts and shares take in part of that weight.", "The empty d shell of Ba is projected on for the shares, and not for the counts.", "The d shell of Ba is wide enough to take in part of the neighbours' states, so its weight in the filled states can be too high.", "These states are calculated without spin–orbit coupling, which would split Ba 5p.", "The remaining notes are on the crystal's structure and ground state.", "In our tests on oxides, the gap in r²SCAN with a U missed measured ones by 0.5 eV on average, and was about as often too wide as too narrow.", "r²SCAN+U can choose the wrong magnetic order, or give one to a crystal that really has none.", "With a U, an order of the d orbitals can distort a crystal far more than it really does."], "caution": "The crystal's structure or ground state is in some doubt; see the notes after the results.", "structure": {"cell": {"a": 9.743, "c": 8.266}, "sites": [["Ba", "3a", 0, 0, 0], ["Fe", "9b", 0.0087, 0.55, 0.0281], ["C", "3a", 0, 0, 0.5325], ["C", "9b", 0.1227, 0.3401, 0.8643], ["O", "9b", 0.0033, 0.1936, 0.2234], ["O", "9b", 0.0121, 0.5918, 0.5425], ["O", "9b", 0.1135, 0.4362, 0.4961], ["O", "9b", 0.1335, 0.1318, 0.5331]], "relaxed_in": "r²SCAN+U (U = 2.5 eV on Fe)", "starting_structure": "a calculated one from the Alexandria database"}, "values": {"filled_shells": {"Ba 5p": {"electrons_per_atom": 5.9, "centre_eV": -11.65, "lower_mark_eV": -11.9, "upper_mark_eV": -8.4}, "Fe 3d": {"electrons_per_atom": 6.2, "centre_eV": -3.33, "lower_mark_eV": -6.0, "upper_mark_eV": -0.3}, "C 2p": {"electrons_per_atom": 1.4, "centre_eV": -7.55, "lower_mark_eV": -8.6, "upper_mark_eV": -6.0}, "O 2p": {"electrons_per_atom": 4.9, "centre_eV": -4.75, "lower_mark_eV": -9.0, "upper_mark_eV": -1.9}}, "shares_within_0.3_eV_of_the_valence_band_top_percent": {"Fe 3d": 90, "O 2p": 9, "the rest": 1}, "shares_within_0.3_eV_of_the_conduction_band_bottom_percent": {"Fe 3d": 85, "C 2p": 6, "O 2p": 5, "the rest": 4}, "shares_of_the_highest_filled_state_percent": {"Fe 3d": 88, "O 2p": 10, "the rest": 1}, "shares_of_the_lowest_empty_state_percent": {"Fe 3d": 75, "C 2p": 12, "O 2p": 6, "Ba 5d": 1, "the rest": 6}}, "ground_state": {"method": "r²SCAN+U", "program": "our DFT code", "energy_above_hull_meV_per_atom": 46, "magnetic_order": "antiferromagnetic"}, "notes_on_the_results": {"notes": ["The highest energy at which Ba 5p holds most of the states is −11.55 eV, and the next band begins 0.80 eV above that.", "The remaining notes are on the crystal's structure and ground state.", "The crystal's relaxation began in space group R32 with 20 atoms in the primitive cell, and didn't keep that symmetry.", "The electrons with a U may settle in several states, and this is the lowest that a search found in this cell."]}, "run_times": {"this_property": ["Our DFT code, r²SCAN+U single point with density of states, 2 runs (40 atoms, 60 k-points, 480-point k-mesh for the density of states, spin-polarised): 7.6 to 8.2 min each on 16 vCPUs (AMD EPYC).", "Of these, the runs added for the analysis of the shells (methods run: r²SCAN+U) used 2.0 vCPU-hours.", "Of these, the runs added for the analysis of the band edges (methods run: r²SCAN+U) used 2.2 vCPU-hours.", "A calculation may also rest on runs that weren't added for it."]}}